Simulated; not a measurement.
{"formula": "CrFe2Ir9", "space_group": "P4/mmm", "property": "magnetic moments under pressure", "method": {"name": "r²SCAN, from cells of slightly less and more volume with the shape and atoms relaxed, at 0 K", "program": "dft", "known_error": "In our tests of r²SCAN on three strongly magnetic metals, the net moment's fall with pressure was within 12% of the measured one in two of them, but three times too small in YFe₂, and in 29 crystals whose d ln m/d ln V was 1 or more, another meta-GGA found no magnetic order in half, and typically differed by a factor of two in the rest."}, "notes": ["The values leave out spin–orbit coupling.", "The remaining notes are on the crystal's structure and ground state.", "r²SCAN puts the magnetic metals Cr, Fe and Co too low in energy beside many of their compounds, so one that has been made can seem unstable, most of all where that element is among its competing phases.", "r²SCAN can give a metal moments that are too large, or that the real one lacks, and can choose the wrong order."], "values": {"log_moment_slope_with_log_volume": 1.55, "hydrostatic_bulk_modulus_GPa": 304}, "structure": {"cell": {"a": 3.81, "c": 11.398}, "sites": [["Cr", "1a", 0, 0, 0], ["Fe", "2g", 0, 0, 0.3372], ["Ir", "1c", 0.5, 0.5, 0], ["Ir", "2e", 0, 0.5, 0.5], ["Ir", "2h", 0.5, 0.5, 0.3323], ["Ir", "4i", 0, 0.5, 0.1649]], "relaxed_in": "r²SCAN", "starting_structure": "a calculated one from the Alexandria database"}, "ground_state": {"method": "r²SCAN", "program": "dft", "energy_above_hull_meV_per_atom": 24, "magnetic_order": "antiferromagnetic"}, "notes_on_the_results": {"notes": ["With 2% less and more volume (steps of 0.02 in ln V), and the shape and atoms relaxed, in the same magnetic order, the pressure changes by +6.38 and −5.78 GPa, which is a bulk modulus of 304 GPa. Each 1% of volume changes a by 0.34% and c by 0.32%.", "The integral of the spin density's size, which is 0.93 μB per atom, changes by −3.13% when squeezed and by +3.06% when stretched, so d ln m/d ln V is 1.55."]}, "run_times": {"this_property": ["r²SCAN relaxation in a fixed cell, 5 runs (24 atoms, 324 k-points, spin-polarised): from 81 s (1 step) to 2.2 min (3 steps) on 16 vCPUs (Intel Xeon), summing to 8.9 min."]}}